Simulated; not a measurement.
{"formula": "CsEuSiS4", "space_group": "P2_12_12_1", "property": "band gap", "method": {"name": "HSE06, without phonons or spin–orbit coupling", "program": "dft", "known_error": "We have no test on trivalent europium, whose empty 4f level may set the gap, and in our tests on three chalcogenides of divalent europium, whose gaps start from 4f levels, HSE06 was 1 to 1.5 eV narrower than the measured gap."}, "notes": ["HSE06 with spin–orbit coupling isn't set up here for magnets.", "Spin–orbit coupling, which is left out, splits a partly filled f shell, and may change this gap markedly.", "Coordinates of k are in the reciprocal axes of the conventional cell.", "The remaining notes are on the crystal's structure and ground state.", "r²SCAN puts Eu's filled 4f levels too high, which narrows the gap of a compound of divalent Eu or closes it, and its volume can be 5% too small. It also binds trivalent Eu too weakly, by about 0.6 eV for each Eu atom beyond its usual error, in our test against measurement.", "r²SCAN+rVV10 can choose the wrong magnetic order, or give one to a crystal that really has none."], "caution": "The crystal's structure or ground state is in some doubt; see the notes after the results.", "structure": {"cell": {"a": 6.466, "b": 6.761, "c": 17.56}, "sites": [["Cs", "4a", -0.0094, 0.0098, 0.0324], ["Eu", "4a", 0.2118, 0.529, 0.7254], ["Si", "4a", 0.2152, 0.0192, 0.3357], ["S", "4a", 0.0432, 0.5169, 0.0915], ["S", "4a", 0.0674, 0.7514, 0.8569], ["S", "4a", 0.1116, 0.2467, 0.8468], ["S", "4a", 0.113, 0.0689, 0.2223]], "relaxed_in": "r²SCAN+rVV10", "starting_structure": "a measured one from the Crystallography Open Database"}, "values": {"band_gap_eV": 1.1, "gap_type": "direct", "valence_top_at": "Γ", "conduction_bottom_at": "Γ", "least_direct_gap_eV": 1.1, "band_gap_with_spin_orbit_eV": null}, "ground_state": {"method": "r²SCAN+rVV10", "program": "dft", "energy_above_hull_meV_per_atom": 0, "band_gap_eV": 0.12, "magnetic_order": "ferromagnetic", "kind_of_order_is_decided_in_this_method": false}, "notes_on_the_results": {"notes": ["Both edges belong to the majority spin.", "The conduction bands are as low at a point near k = (0, 0.33, 0), to within 0.01 eV.", "The remaining notes are on the crystal's structure and ground state.", "Learned potentials relaxed some other structures of this formula and put them higher, and DFT didn't calculate them, so one may still be lower.", "Its Eu has a moment of about 6 μB, which marks it as trivalent, or nearly so. The real trivalent ion has no moment in its ground state, since its orbital moment, which is left out here, cancels its spin. r²SCAN+rVV10 also puts its one empty majority-spin 4f level at or just above the Fermi level, which closes any real gap or makes it far too narrow.", "The magnetic order is undecided, since the lowest states are too close to rank with confidence."]}, "run_times": {"this_property": ["HSE06 single point with band energies (28 atoms, 12 k-points, bands at 7 k-points, spin-polarised): 2.2 min on 32 vCPUs (AMD EPYC)."]}}